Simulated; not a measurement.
{"formula": "Sr2Ag4Zn3", "space_group": "Fmmm", "property": "Bader charges", "method": {"name": "r²SCAN, with Bader's analysis of the density", "program": "our DFT code", "known_error": "In our tests on over 100 crystals, our DFT code's and VASP's mean charges of an element differed by 0.01 e in the median, and by about 0.3 e at most, in perchlorates, where our DFT code's match a calculation with all the electrons."}, "notes": ["A Bader charge is not an oxidation state: in a salt it's usually smaller, and in an alloy it also counts how the atoms share the space.", "Our own script averages the atoms' charges, and gives any maximum of the density on a bond between two like atoms of a non-metal or metalloid to those atoms.", "Electrons between the atoms, as in an electride, count as an atom's unless the density has a maximum there."], "structure": {"cell": {"a": 5.474, "b": 9.847, "c": 14.095}, "sites": [["Sr", "8i", 0, 0, 0.3604], ["Ag", "16m", 0, 0.1789, 0.1624], ["Zn", "4a", 0, 0, 0], ["Zn", "8e", 0.25, 0.25, 0]], "relaxed_in": "r²SCAN", "starting_structure": "a calculated one from the Alexandria database"}, "values": {"mean_charges_e": {"Sr": 1.33, "Ag": -0.52, "Zn": -0.19}, "mean_basin_volumes_Å3": {"Sr": 19.0, "Ag": 23.9, "Zn": 18.8}}, "ground_state": {"method": "r²SCAN", "program": "our DFT code", "energy_above_hull_meV_per_atom": 78, "magnetic_order": "none"}, "run_times": {"this_property": ["Our DFT code, r²SCAN single point with Bader charges (9 atoms, 500 k-points): 46 s on 4 vCPUs (AMD EPYC)."]}}